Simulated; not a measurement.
{"series": "Capture at the levels of Ga_Al–v_N in wurtzite AlN", "what_changes": "the charge", "about": "These values are gathered from the members' own records, and the series may have further members that aren't given here. A pair of members is compared in the methods that have both. The methods disagree on it if two put it in opposite orders, each by more than any stated margin, and it's otherwise too close to tell if one is within that margin. Signs are counted likewise. A percentage is null where the mean size is within the margin. Agreement between methods doesn't show that they're right.", "quantities": [{"quantity": "the level above the valence band, in eV", "methods_and_checks": ["DFT, in supercells of 120 to 224 sites, with the screened hybrid HSE06, r²SCAN with 1/ε∞ of exact exchange (DD-r²SCAN), the middle-range hybrid HISS and plain r²SCAN. Each has its own band edges and its own curves, along the line between the two charges' minima. A small v is a vacancy. HSE06's levels passed their lab check, missing 55 measured ones, mostly in Si, Ge and GaN, by 0.13 eV on average (10% of the gap), while HISS's and r²SCAN's failed it. HSE06's differences within a host missed by 0.14 eV, nearly their own mean size, its only three in oxides were about 0.4 eV too shallow, and no gate oxide or silicon nitride was checked."], "members": [{"member": "(+3/+2)", "HSE06": 0.84, "DD-r²SCAN": 1.28, "HISS": 1.33, "r²SCAN": 0.2}, {"member": "(+2/+1)", "HSE06": 0.85, "DD-r²SCAN": 1.42, "HISS": 1.38, "r²SCAN": 0.31}, {"member": "(+1/0)", "HSE06": 4.07, "DD-r²SCAN": 4.56, "HISS": 4.66, "r²SCAN": 3.42}, {"member": "(0/-1)", "note": "Its own record has further notes.", "HSE06": 4.46, "DD-r²SCAN": 5.12, "HISS": 5.08, "r²SCAN": 3.94}, {"member": "(-1/-2)", "note": "Its own record has further notes.", "HSE06": 5.17, "DD-r²SCAN": 5.63, "HISS": 5.75, "r²SCAN": 4.5}], "agreement": {"margin": 0.03, "all methods": {"on_each_member's_sign": {"agree": 5, "disagree": 0}, "on_each_pair's_order": {"agree": 9, "disagree": 0}}, "DD-r²SCAN against HSE06": {"on_each_member's_sign": {"agree": 5, "disagree": 0}, "on_each_pair's_order": {"agree": 9, "disagree": 0}, "mean_difference": 0.524, "mean_absolute_difference_as_percent_of_the_mean_size": 17.0, "mean_absolute_difference_in_changes_between_members_as_percent_of_their_mean_size": 4.5}, "HISS against HSE06": {"on_each_member's_sign": {"agree": 5, "disagree": 0}, "on_each_pair's_order": {"agree": 9, "disagree": 0}, "mean_difference": 0.562, "mean_absolute_difference_as_percent_of_the_mean_size": 18.3, "mean_absolute_difference_in_changes_between_members_as_percent_of_their_mean_size": 2.6}, "r²SCAN against HSE06": {"on_each_member's_sign": {"agree": 5, "disagree": 0}, "on_each_pair's_order": {"agree": 9, "disagree": 0}, "mean_difference": -0.604, "mean_absolute_difference_as_percent_of_the_mean_size": 19.6, "mean_absolute_difference_in_changes_between_members_as_percent_of_their_mean_size": 3.3}}}, {"quantity": "the mean of the two charges' relaxation energies, in eV", "methods_and_checks": ["DFT, in supercells of 120 to 224 sites, with the screened hybrid HSE06, r²SCAN with 1/ε∞ of exact exchange (DD-r²SCAN), the middle-range hybrid HISS and plain r²SCAN. Each has its own band edges and its own curves, along the line between the two charges' minima. A small v is a vacancy. These missed their lab check: 20 in HSE06, mostly in GaN, were too large by 0.17 eV on average (53% of their mean), as an offset and not a factor, though changes within a host were good to 28%."], "members": [{"member": "(+3/+2)", "HSE06": 1.13, "DD-r²SCAN": 1.17, "HISS": 1.22, "r²SCAN": 1.06}, {"member": "(+2/+1)", "HSE06": 1.12, "DD-r²SCAN": 1.18, "HISS": 1.23, "r²SCAN": 1.05}, {"member": "(+1/0)", "HSE06": 0.86, "DD-r²SCAN": 0.9, "HISS": 0.93, "r²SCAN": 0.84}, {"member": "(0/-1)", "note": "Its own record has further notes.", "HSE06": 0.78, "DD-r²SCAN": 0.83, "HISS": 0.85, "r²SCAN": 0.77}, {"member": "(-1/-2)", "note": "Its own record has further notes.", "HSE06": 0.85, "DD-r²SCAN": 0.92, "HISS": 0.95, "r²SCAN": 0.84}], "agreement": {"margin": 0.03, "all methods": {"on_each_member's_sign": {"agree": 5, "disagree": 0}, "on_each_pair's_order": {"agree": 8, "disagree": 0}}, "DD-r²SCAN against HSE06": {"on_each_member's_sign": {"agree": 5, "disagree": 0}, "on_each_pair's_order": {"agree": 8, "disagree": 0}, "mean_difference": 0.052, "mean_absolute_difference_as_percent_of_the_mean_size": 5.5, "mean_absolute_difference_in_changes_between_members_as_percent_of_their_mean_size": 8.2}, "HISS against HSE06": {"on_each_member's_sign": {"agree": 5, "disagree": 0}, "on_each_pair's_order": {"agree": 8, "disagree": 0}, "mean_difference": 0.088, "mean_absolute_difference_as_percent_of_the_mean_size": 9.3, "mean_absolute_difference_in_changes_between_members_as_percent_of_their_mean_size": 11.3}, "r²SCAN against HSE06": {"on_each_member's_sign": {"agree": 5, "disagree": 0}, "on_each_pair's_order": {"agree": 8, "disagree": 0}, "mean_difference": -0.036, "mean_absolute_difference_as_percent_of_the_mean_size": 3.8, "mean_absolute_difference_in_changes_between_members_as_percent_of_their_mean_size": 18.6}}}, {"quantity": "the classical barrier to capturing an electron, in eV, where the level is in the gap and the curves give one under 2.5", "methods_and_checks": ["DFT, in supercells of 120 to 224 sites, with the screened hybrid HSE06, r²SCAN with 1/ε∞ of exact exchange (DD-r²SCAN), the middle-range hybrid HISS and plain r²SCAN. Each has its own band edges and its own curves, along the line between the two charges' minima. A small v is a vacancy. These missed their lab check: half of 16 in HSE06 were 0.12 to 2.3 eV where the measured activation energy is under 0.09, so a high one doesn't show that the real capture is slow."], "members": [{"member": "(+3/+2)", "note": "HSE06's is over 2.5."}, {"member": "(+2/+1)", "note": "HSE06's is over 2.5."}, {"member": "(+1/0)", "note": "HSE06's, DD-r²SCAN's, HISS's and r²SCAN's rest on an extended curve."}, {"member": "(0/-1)", "note": "Its own record has further notes.", "HSE06": 0.05, "r²SCAN": 0.02}, {"member": "(-1/-2)", "note": "Its own record has further notes. HISS's rests on an extended curve.", "HSE06": 0.07, "DD-r²SCAN": 0.0, "HISS": 0.01, "r²SCAN": 0.06}]}, {"quantity": "the classical barrier to capturing a hole, in eV, where the level is in the gap and the curves give one under 2.5", "methods_and_checks": ["DFT, in supercells of 120 to 224 sites, with the screened hybrid HSE06, r²SCAN with 1/ε∞ of exact exchange (DD-r²SCAN), the middle-range hybrid HISS and plain r²SCAN. Each has its own band edges and its own curves, along the line between the two charges' minima. A small v is a vacancy. These missed their lab check: half of 16 in HSE06 were 0.12 to 2.3 eV where the measured activation energy is under 0.09, so a high one doesn't show that the real capture is slow."], "members": [{"member": "(+3/+2)", "HSE06": 0.02, "DD-r²SCAN": 0.01, "HISS": 0.01}, {"member": "(+2/+1)", "HSE06": 0.01, "DD-r²SCAN": 0.03, "HISS": 0.01}, {"member": "(+1/0)", "note": "HSE06's is over 2.5."}, {"member": "(0/-1)", "note": "Its own record has further notes. HSE06's is over 2.5."}, {"member": "(-1/-2)", "note": "Its own record has further notes. HSE06's is over 2.5."}]}]}